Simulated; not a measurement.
{"formula": "MgIrSn", "space_group": "P4/nmm", "property": "orbital make-up of the electronic states", "method": {"name": "r²SCAN, with Löwdin's projections of the states", "program": "our DFT code", "known_error": "In our tests on 61 crystals, our DFT code and VASP agreed within 0.05 eV on a centre and 1 point on a share nine times in ten, but another choice of orbitals often changes a share by 10 to 60% of itself, and typically moves a centre by 0.1 eV, or by 0.3 for an early metal's d and 0.7 for a metal's p."}, "notes": ["Our DFT code projects the states on free atoms' orbitals, made orthogonal by Löwdin's method, and our own script averages over energy, so counts and shares are approximate.", "A shell's centre is the mean energy of the middle 80% of its filled states, over all its element's atoms, and its marks are the means around their 10% and 90% points. Its count includes its share of the bonds, so a formally empty shell has one too.", "Energies are from the Fermi level, and states are counted down to −12 eV, or −17 for Sn 5s and Sn 5p. A shell may have gaps between its marks, so its centre is a mean and needn't be a level. Weight in a distant band can pull a mark far out, and the centre too.", "Densities of states are of both spins, and are converged to about 5%, except beside narrow peaks and in dips. Those at the Fermi level are averaged over about 0.1 eV, so beside a steep edge they take in its tail.", "The rest of the states lies in shells that aren't named, such as most elements' outer s, or in no orbital, as between the atoms. Most metals' empty p shells aren't projected on, so their neighbours' counts and shares take in part of that weight.", "These states are calculated without spin–orbit coupling, which would split Ir 5d and Sn 5p."], "caution": "The crystal's structure or ground state is in some doubt; see the notes after the results.", "values": {"filled_shells": {"Ir 5d": {"electrons_per_atom": 8.3, "centre_eV": -3.0, "lower_mark_eV": -5.1, "upper_mark_eV": -1.4}, "Sn 5s": {"electrons_per_atom": 1.6, "centre_eV": -7.82, "lower_mark_eV": -9.8, "upper_mark_eV": -2.6}, "Sn 5p": {"electrons_per_atom": 3.2, "centre_eV": -3.42, "lower_mark_eV": -6.0, "upper_mark_eV": -0.8}}, "states_at_the_fermi_level_per_eV_per_atom": 0.39, "mean_states_per_eV_per_atom_in_ranges_from_the_fermi_level": {"−1.5 to 0 eV": 0.35, "−0.3 to 0 eV": 0.38, "0 to 0.3 eV": 0.35, "0 to 1.5 eV": 0.41}, "shares_at_the_fermi_level_percent": {"Sn 5p": 45, "Ir 5d": 30, "Sn 5s": 4, "the rest": 22}, "states_at_the_fermi_level_per_eV_per_atom_of_its_element": {"Ir 5d": 0.34, "Sn 5s": 0.046, "Sn 5p": 0.52}}, "structure": {"origin_choice": 2, "cell": {"a": 4.294, "c": 6.355}, "sites": [["Mg", "2c", 0.25, 0.25, 0.2716], ["Ir", "2a", 0.75, 0.25, 0], ["Sn", "2c", 0.25, 0.25, 0.7364]], "relaxed_in": "r²SCAN", "starting_structure": "a calculated one from the Alexandria database"}, "ground_state": {"method": "r²SCAN", "program": "our DFT code", "energy_above_hull_meV_per_atom": 17, "magnetic_order": "none"}, "notes_on_the_results": {"notes": ["Within 1.5 eV of the Fermi level the density of states, per eV and atom and averaged over about 0.1 eV, is highest (0.85) at the lower end of that range. Within 1.5 eV of the Fermi level it is lowest (0.19) at −0.75 eV.", "The remaining notes are on the crystal's structure and ground state.", "Another structure of this formula, one from OQMD in space group F-43m, lies 6 meV per atom below the crystal."]}, "run_times": {"this_property": ["Our DFT code, r²SCAN single point with density of states (6 atoms, 384 k-points, 2,475-point k-mesh for the density of states): 36 s on 4 vCPUs (Intel Xeon)."]}}